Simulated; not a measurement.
{"formula": "MoFeSi", "space_group": "Pnma", "property": "altermagnetism and spin splitting", "method": {"name": "r²SCAN", "program": "dft", "known_error": "Its classing of a given order agreed with a second analysis for all 137 antiferromagnets in our tests, so it is as sure as the calculated order and structure."}, "notes": ["The remaining notes are on the crystal's structure and ground state.", "r²SCAN puts the magnetic metals Cr, Fe and Co too low in energy beside many of their compounds, so one that has been made can seem unstable, most of all where that element is among its competing phases.", "r²SCAN can give a metal moments that are too large, or that the real one lacks, and can choose the wrong order."], "caution": "Some of these results are doubtful; see the notes after them.", "values": {"is_altermagnet": false, "largest_spin_moment_within_a_sphere_μB": 2.43, "best_other_order_less_best_altermagnet_meV_per_magnetic_atom": -3.0}, "structure": {"cell": {"a": 6.227, "b": 3.366, "c": 7.47}, "sites": [["Mo", "4c", 0.0377, 0.25, 0.1671], ["Fe", "4c", 0.1352, 0.25, 0.5597], ["Si", "4c", 0.2593, 0.25, 0.8646]], "relaxed_in": "r²SCAN", "starting_structure": "a calculated one from the Open Quantum Materials Database"}, "ground_state": {"method": "r²SCAN", "program": "dft", "energy_above_hull_meV_per_atom": 31, "magnetic_order": "antiferromagnetic"}, "notes_on_the_results": {"notes": ["In the calculated order, spins are parallel out to 3.37 Å, and opposed in half of the Fe–Fe pairs at 4.22 Å and in half at 4.34 Å. The real crystal's pattern can be another.", "It isn't an altermagnet, since a translation takes one spin's atoms to the other's, which makes the two spins' bands the same at every k-point. Of the orders that were searched, the best altermagnet lies within 4 meV per Fe of it, which is too close to rank. That compares the best order of each sort on the structure and k-points of the search's rougher runs, and so leaves out what each gains by relaxing.", "The remaining notes are on the crystal's structure and ground state.", "The crystal lies 31 meV per atom above another structure of this formula, one from our own calculations in space group Cmcm.", "In its magnetic order, a distortion shifts atoms by up to 0.02 Å, which is averaged out in the structure that is given."]}}